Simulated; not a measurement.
{"formula": "ZrPd9Ga2", "space_group": "P4/mmm", "property": "Bader charges", "method": {"name": "r²SCAN, with Bader's analysis of the density", "program": "our DFT code", "known_error": "In our tests on over 100 crystals, our DFT code's and VASP's mean charges of an element differed by 0.01 e in the median, and by about 0.3 e at most, in perchlorates, where our DFT code's match a calculation with all the electrons."}, "notes": ["Sites are numbered by element in the order of the structure's list, and are given only where an element's atoms differ by 0.05 e or more.", "A Bader charge is not an oxidation state: in a salt it's usually smaller, and in an alloy it also counts how the atoms share the space.", "Our own script averages the atoms' charges, and gives any maximum of the density on a bond between two like atoms of a non-metal or metalloid to those atoms.", "Electrons between the atoms, as in an electride, count as an atom's unless the density has a maximum there."], "structure": {"cell": {"a": 3.958, "c": 11.586}, "sites": [["Zr", "1a", 0, 0, 0], ["Pd", "1c", 0.5, 0.5, 0], ["Pd", "2e", 0, 0.5, 0.5], ["Pd", "2h", 0.5, 0.5, 0.3356], ["Pd", "4i", 0, 0.5, 0.1722], ["Ga", "2g", 0, 0, 0.3419]], "relaxed_in": "r²SCAN", "starting_structure": "a calculated one from the Alexandria database"}, "values": {"mean_charges_e": {"Zr": 1.83, "Pd": -0.35, "Ga": 0.66}, "charges_of_unlike_sites_e": {"Pd1": -0.55, "Pd2": -0.26, "Pd3": -0.23, "Pd4": -0.4}, "mean_basin_volumes_Å3": {"Zr": 12.2, "Pd": 16.1, "Ga": 12.2}}, "ground_state": {"method": "r²SCAN", "program": "our DFT code", "energy_above_hull_meV_per_atom": 23, "magnetic_order": "none"}, "run_times": {"this_property": ["Our DFT code, r²SCAN single point with Bader charges (12 atoms, 486 k-points): 32 s on 4 vCPUs (AMD EPYC)."]}}